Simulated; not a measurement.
{"formula": "Ti8CN3", "space_group": "C2/m", "property": "relaxed structure and formation energy", "method": {"name": "r²SCAN", "program": "dft", "known_error": "On compounds other than oxides and halides in our tests, it missed measured formation enthalpies by 0.06 eV per atom and volumes by 1.6% on average. Its competing phases and elements may have used one too. Put on one zero, their energies agreed within 0.13 meV per atom in nine of ten, but about one magnetic run in fifty ended in another state."}, "notes": ["A learned potential took the relaxation's first steps, and DFT finished it. No distortion of lower symmetry was looked for, except any that an order of spins or orbitals brings, so the crystal may be unstable against one.", "The hull is built from a list of measured and predicted phases of these elements, in the same method. Most of those were relaxed by a learned potential and then loosely by DFT, which in a few left the potential's cell as it was.", "In our tests the cohesive energies of 22 transition metals missed by 0.4 eV per atom on average, and a compound carries its elements' errors in proportion.", "The states at the Fermi level are averaged over about 0.1 eV.", "A label such as Ti1 counts that element's sites, in the structure's order.", "The formation energy is relative to ω-Ti (lower in r²SCAN than its usual form), graphite and N₂ molecules.", "Our list of phases has no other structure of this formula, so none was compared."], "caution": "Some of these results are doubtful; see the notes after them.", "structure": {"cell": {"a": 9.617, "b": 6.013, "c": 7.092, "beta": 132.74}, "sites": [["Ti", "4i", 0.2124, 0, 0.6663], ["Ti", "4i", 0.2895, 0, 0.3356], ["Ti", "8j", 0.0382, 0.2514, 0.8325], ["C", "2a", 0, 0, 0], ["N", "2b", 0, 0.5, 0], ["N", "4f", 0.25, 0.25, 0.5]], "relaxed_in": "r²SCAN", "before_relaxation": {"source": "a calculated one from the Alexandria database", "space_group": "C2/m", "cell": {"a": 9.676, "b": 6.121, "c": 6.686, "beta": 129.68}, "sites": [["Ti", "4i", 0.2256, 0, 0.6906], ["Ti", "4i", 0.2767, 0, 0.3104], ["Ti", "8j", 0.0249, 0.252, 0.808], ["C", "2a", 0, 0, 0], ["N", "2b", 0, 0.5, 0], ["N", "4f", 0.25, 0.25, 0.5]]}}, "values": {"formation_energy_eV_per_atom": -1.25, "energy_above_hull_meV_per_atom": 37, "cohesive_energy_eV_per_atom": 6.2, "band_gap_eV": 0.0, "states_at_fermi_level_per_eV_per_atom": 0.61, "unenhanced_sommerfeld_coefficient_mJ_per_K2_per_mol_of_atoms": 1.44, "density_g_per_cm3": 4.82, "volume_Å3_per_atom": 12.55, "magnetic_order": "ferromagnetic", "kind_of_order_is_decided_in_this_method": false, "net_moment_μB_per_formula_unit": 2.33, "dimensions_of_bonding": 3, "is_polar": false, "nearest_neighbours_Å": {"Ti–N": 2.09, "Ti–C": 2.1}, "neighbours": {"Ti1": "3 N at 2.09 Å and 12 Ti (3 at 2.90, 6 at 3.01 and 3 at 3.03 Å)", "Ti2": "2 N at 2.09 Å, 1 C at 2.10 Å and 12 Ti at 2.90 to 3.03 Å", "Ti3": "2 N at 2.09 Å, 1 C at 2.10 Å and 12 Ti at 2.90 to 3.03 Å", "C": "6 Ti at 2.10 Å [CTi₆ octahedron]", "N1": "6 Ti at 2.09 Å [NTi₆ octahedron]", "N2": "6 Ti at 2.09 Å [NTi₆ octahedron]"}, "lowest_mixture_of_other_formulas": [{"formula": "Ti6CN2", "space_group": "P4_2/mnm", "share_of_atoms": 0.75, "formation_energy_eV_per_atom": -1.229, "structure_is_from": "Alexandria"}, {"formula": "Ti2N", "space_group": "P4_2/mnm", "share_of_atoms": 0.25, "formation_energy_eV_per_atom": -1.458, "structure_is_from": "the Materials Project"}], "energy_above_that_mixture_meV_per_atom": 37}, "notes_on_the_results": {"notes": ["The relaxed crystal is itself among the listed phases, one from Alexandria.", "The magnetic order is undecided, since the lowest states are too close to rank with confidence. DFT often gives a metal weak moments that the real one lacks, so this one's may not be real."]}, "run_times": {"relaxation_and_ground_state": ["The learned potential PET-MAD, first guess at the structure, which DFT may not use (12 atoms): 12 s on 4 vCPUs (AMD EPYC).", "r²SCAN single point, 2 runs (12 atoms): 12 s (6×6×6 k-mesh, light settings) and 13 s (4×4×4 k-mesh, spin-polarised) on 4 vCPUs (AMD EPYC).", "r²SCAN single point, 14 runs: from 6 s (12 atoms, 6×6×6 k-mesh, spin-polarised, light settings) to 48 s (24 atoms, 108 k-points, spin-polarised, light settings) on 16 vCPUs, summing to 5.3 min.", "r²SCAN relaxation, 4 runs (12 atoms): from 17 s (252 k-points, spin-polarised, 5 steps) to 34 s (576 k-points, spin-polarised, 4 steps) on 16 vCPUs, summing to 93 s.", "r²SCAN single point with band energies (12 atoms, 576 k-points, bands at 403 k-points, spin-polarised): 98 s on 16 vCPUs (Intel Xeon).", "Together these used 2.3 vCPU-hours."]}}